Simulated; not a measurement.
{"formula": "HfVSe4", "space_group": "C2/m", "property": "one free layer's structure and bands, and the energy to peel it off the crystal", "method": {"name": "r²SCAN+rVV10", "program": "dft", "known_error": "Layers with moments or a Hubbard U are all but untested against measurement, and in our tests of r²SCAN+rVV10 on others its exfoliation energies lay within the wide scatter of measurements for three crystals and 35% under the one measurement for a fourth, and of gapless layers only graphene has been compared, whose work function it put 0.3 eV too low."}, "notes": ["The layer's values leave out spin–orbit coupling.", "The free layer keeps the order of spins that it has within the crystal, and no other was tried.", "r²SCAN can give a metal moments that the real one lacks, so the layer's may be false, and so may the bands that it has with them.", "The shortest contact between the crystal's layers is Se–Se.", "The layer was relaxed with about 14 Å of vacuum between its images, keeping its symmetry, and wasn't tested for distortions or unstable vibrations. Its cell is converged to about 0.3% by its stress, with any steps made between relaxations in fixed cells.", "The space group and the ground state are the bulk crystal's, as are the sizes of the errors in the later notes, though their warnings about the method hold for the layer too.", "The remaining notes are on the crystal's structure and ground state.", "Without a U, r²SCAN+rVV10 can turn an insulating sulfide or selenide with moments into a metal, as r²SCAN did GaV₄S₈ in our tests, though most such metals had no gap in HSE06 either.", "r²SCAN+rVV10 can give a metal moments that are too large, or that the real one lacks, and can choose the wrong order."], "caution": "Some of these results are doubtful; see the notes after them.", "values": {"exfoliation_energy_meV_per_Å2": 19.0, "exfoliation_energy_meV_per_atom": 71, "exfoliation_energy_from_a_better_stacking_meV_per_Å2": 21.5, "layer_band_gap_eV": 0.0, "layer_states_at_fermi_level_per_eV_per_atom": 0.22, "layer_work_function_eV": 5.78, "layer_magnetic_order": "ferromagnetic", "layer_net_moment_μB_per_formula_unit": 1.17, "layer_thickness_between_outermost_nuclei_Å": 3.19, "layer_strain_when_freed_percent": 0.0, "layer_spacing_in_the_crystal_Å": 6.32, "shortest_contact_between_layers_Å": 3.81}, "structure": {"free_layer": {"layer_group_in_its_standard_setting": "p2/m11", "cell": {"a": 3.582, "b": 6.217, "gamma": 90.0}, "columns": ["element", "x", "y", "height_Å", "moment_within_its_sphere_μB"], "atoms": [["Hf", 0.0, 0.0, 0.0, 0.03], ["V", 0.5, 0.5, 0.0, 1.38], ["Se", 0.5, 0.1756, -1.593, -0.06], ["Se", 0.0, 0.6524, -1.52, -0.11], ["Se", 0.0, 0.3476, 1.52, -0.11], ["Se", 0.5, 0.8244, 1.593, -0.06]], "relaxed_in": "r²SCAN+rVV10"}, "bulk_crystal": {"cell": {"a": 12.796, "b": 3.582, "c": 6.217, "beta": 98.8}, "sites": [["Hf", "2a", 0, 0, 0], ["V", "2d", 0, 0.5, 0.5], ["Se", "4i", 0.1204, 0, 0.3857], ["Se", "4i", 0.3743, 0, 0.1366]], "relaxed_in": "r²SCAN+rVV10", "starting_structure": "a calculated one from the Alexandria database"}}, "ground_state": {"method": "r²SCAN+rVV10", "program": "dft", "energy_above_hull_meV_per_atom": 61, "magnetic_order": "ferromagnetic", "kind_of_order_is_decided_in_this_method": false}, "notes_on_the_results": {"notes": ["By an estimate from runs of rigid layers, the crystal would gain 2.5 meV/Å² by sliding its layers to another stacking.", "The remaining notes are on the crystal's structure and ground state.", "The magnetic order is undecided, since the lowest states are too close to rank with confidence."]}, "run_times": {"this_property": ["r²SCAN+rVV10 single point, 11 runs (6 atoms, spin-polarised): from 10 s (144 k-points, cell with vacuum) to 2.2 min (1,584 k-points) on 16 vCPUs, summing to 16 min.", "r²SCAN+rVV10 relaxation in a fixed cell, 3 runs (6 atoms, 144 k-points, spin-polarised, cell with vacuum, 4 steps): 26 to 36 s each on 16 vCPUs (Intel Xeon), summing to 95 s.", "r²SCAN+rVV10 single point with band energies (6 atoms, 144 k-points, bands at 168 k-points, spin-polarised, cell with vacuum): 29 s on 16 vCPUs (Intel Xeon).", "Together these used 4.8 vCPU-hours."]}}